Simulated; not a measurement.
{"formula": "V2Fe3Zn", "space_group": "P4/mmm", "property": "relaxed structure and formation energy", "method": {"name": "r²SCAN", "program": "dft", "known_error": "On magnetic metals in our tests, it missed measured formation enthalpies by 0.08 eV per atom and volumes by 2% on average. Its competing phases and elements may have used any of our builds. Put on one zero, their energies agreed within 0.13 meV per atom in nine of ten, but about one magnetic run in fifty ended in another state."}, "notes": ["A learned potential took the relaxation's first steps, and DFT finished it. No distortion of lower symmetry was looked for, except any that an order of spins or orbitals brings, so the crystal may be unstable against one.", "The hull is built from a list of measured and predicted phases of these elements, in the same method. Most of those were relaxed by a learned potential and then loosely by DFT, which in a few left the potential's cell as it was.", "In our tests the cohesive energies of 22 transition metals missed by 0.4 eV per atom on average, and a compound carries its elements' errors in proportion.", "The states at the Fermi level are averaged over about 0.1 eV.", "A label such as Fe1 counts that element's sites, in the structure's order.", "The formation energy is relative to bcc V, ferromagnetic bcc Fe and hcp Zn.", "Our list of phases has no other structure of this formula, so none was compared.", "r²SCAN puts the magnetic metals Cr, Fe and Co too low in energy beside many of their compounds, so one that has been made can seem unstable, most of all where that element is among its competing phases. In our tests, the formation energies of CoSb, Co₂P, Zr₂Co, HfCo₂, FeGe, FeSi and Cr₃Si lay about 0.1 to 0.2 eV per atom above measured ones, but those of Pt's alloys with Cr or Fe (CrPt₃, FePt, FePt₃ and Fe₃Pt) lay about as far below.", "r²SCAN can give a metal moments that are too large, or that the real one lacks, and can choose the wrong order."], "structure": {"cell": {"a": 2.98, "c": 8.419}, "sites": [["V", "2g", 0, 0, 0.1729], ["Fe", "1c", 0.5, 0.5, 0], ["Fe", "2h", 0.5, 0.5, 0.3274], ["Zn", "1b", 0, 0, 0.5]], "relaxed_in": "r²SCAN", "before_relaxation": {"source": "a calculated one from the Alexandria database", "space_group": "P4/mmm", "cell": {"a": 2.876, "c": 8.562}, "sites": [["V", "2g", 0, 0, 0.1721], ["Fe", "1c", 0.5, 0.5, 0], ["Fe", "2h", 0.5, 0.5, 0.317], ["Zn", "1b", 0, 0, 0.5]]}}, "values": {"formation_energy_eV_per_atom": -0.012, "energy_above_hull_meV_per_atom": 113, "cohesive_energy_eV_per_atom": 4.15, "band_gap_eV": 0.0, "states_at_fermi_level_per_eV_per_atom": 0.65, "unenhanced_sommerfeld_coefficient_mJ_per_K2_per_mol_of_atoms": 1.54, "density_g_per_cm3": 7.44, "volume_Å3_per_atom": 12.46, "magnetic_order": "antiferromagnetic", "kind_of_order_is_decided_in_this_method": true, "net_moment_μB_per_formula_unit": 0.0, "dimensions_of_bonding": 3, "is_polar": false, "nearest_neighbours_Å": {"V–Fe": 2.48, "Fe–Zn": 2.56}, "neighbours": {"V": "8 Fe (4 at 2.48 and 4 at 2.56 Å), 1 Zn at 2.75 Å and 5 V (1 at 2.91 and 4 at 2.98 Å)", "Fe1": "8 V at 2.56 Å and 6 Fe (2 at 2.76 and 4 at 2.98 Å)", "Fe2": "4 V at 2.48 Å, 4 Zn at 2.56 Å and 6 Fe (1 at 2.76, 1 at 2.91 and 4 at 2.98 Å)", "Zn": "8 Fe at 2.56 Å, 2 V at 2.75 Å and 4 Zn at 2.98 Å"}, "lowest_mixture_of_other_formulas": [{"formula": "VFe2", "space_group": "I4/mmm", "share_of_atoms": 0.75, "formation_energy_eV_per_atom": -0.127, "structure_is_by_analogy": true}, {"formula": "VZn2", "space_group": "I4/mmm", "share_of_atoms": 0.25, "formation_energy_eV_per_atom": -0.12, "structure_is_from": "Alexandria"}], "energy_above_that_mixture_meV_per_atom": 113}, "notes_on_the_results": {"notes": ["The relaxed crystal is itself among the listed phases, one from Alexandria."]}, "run_times": {"relaxation_and_ground_state": ["The learned potential PET-OMat, first guess at the structure, which DFT may not use (6 atoms): 11 s on 4 vCPUs (Intel Xeon).", "r²SCAN single point, 9 runs (spin-polarised): from 17 s (6 atoms, 128 k-points) to 90 s (6 atoms, 588 k-points, light settings) on 4 vCPUs (AMD EPYC), summing to 7.9 min.", "r²SCAN relaxation, 2 runs (6 atoms, 486 k-points): 15 s (7 steps) and 38 s (spin-polarised, 9 steps) on 4 vCPUs (AMD EPYC).", "r²SCAN relaxation, 3 runs (spin-polarised): from 14 s (12 atoms, 288 k-points, 6 steps) to 17 s (6 atoms, 486 k-points, 8 steps) on 16 vCPUs (AMD EPYC), summing to 45 s.", "r²SCAN single point, 15 runs: from 8 s (6 atoms, 588 k-points, light settings) to 34 s (12 atoms, 294 k-points, spin-polarised, light settings) on 4 vCPUs (AMD EPYC), summing to 4.5 min.", "r²SCAN single point, 13 runs (12 atoms, spin-polarised): from 8 s (300 k-points, light settings) to 17 s (400 k-points, light settings) on 16 vCPUs (AMD EPYC), summing to 2.7 min.", "r²SCAN relaxation, with its SCF unconverged (12 atoms, 243 k-points, spin-polarised, 1 step): 63 s on 16 vCPUs (AMD EPYC).", "r²SCAN relaxation (12 atoms, 243 k-points, spin-polarised, 8 steps): 4.7 min on 16 vCPUs (AMD EPYC).", "r²SCAN single point with band energies (12 atoms, 576 k-points, bands at 169 k-points, spin-polarised): 25 s on 16 vCPUs (AMD EPYC).", "Together these used 3.5 vCPU-hours."]}}